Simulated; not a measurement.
{"material": "amorphous SiO₂/largely crystalline HfO₂ with an oxide layer of 50% La and 50% Ta", "family": "dipole layers between amorphous silica and largely crystalline hafnia", "design": {"dopant": "La", "codopant": "Ta", "share": 50}, "added_cations_1e14_per_cm2": {"La": 3.63, "Ta": 3.63}, "method": "Learned potentials made this structure. NEP89 quenched the two films, and PET-MAD relaxed them, and then, with every mass set to 25 u, melted the middle of the stack at 5000 K, held it at 3200 K for 4.5 ps, cooled it to 1400 K in 9 ps and then to 100 K, and relaxed it. r²SCAN at 500 eV (PAW, Γ point, dipole correction) then relaxed it for up to 12 steps, towards 0.12 eV/Å. Atoms tagged 0 stayed where the potentials put them, and those tagged 2 moved as one body. The undoped stacks' and crystalline oxides' values were calculated beforehand in the DFT code, with the same PAW files. A threshold shift is the vacuum step of a blank, which is the same stack with a layer of HfO₂, less this stack's.", "check_against_measurements": "This method missed its check: for six elements, differences between mean shifts were 0.32 V off, where 0.25 was allowed and predicting no change gives 0.44. That supports a large change's direction, and not its size. The other quantities are unchecked.", "limits": "There is no silicon channel, gate metal or fixed charge, and the layer was put at the interface by hand. The potentials have no explicit long-range electrostatics. PET-MAD's energies favour large dipoles more than r²SCAN's do, so it probably exaggerates differences between layers. The slab's free faces can set its gap. The melt's height is fixed by an assumed volume for each oxide, which the added thickness mostly repeats.", "note": "This is one small glass. Its step scatters from glass to glass by 0.6 to 1.2 V, depending on the layer, so only the mean of many is a prediction. A state's shares are as the DFT code divides it among the atoms, and another division would give other shares.", "zero_of_the_shifts": "The blank only adds HfO₂ to HfO₂, which should shift nothing, yet its vacuum step lies 0.26 ± 0.05 V from that of the stack with no layer, for an unknown cause. So the zero of these shifts is unsure by about that much, and those from the blank were mostly more negative than the measured ones.", "threshold_shift_of_all_cells_V": {"mean": -0.384, "standard_error": 0.066, "cells": 128, "mean_from_the_stack_with_no_layer": -0.119}, "r2SCAN": {"vacuum_step_hafnia_less_silica_eV": -0.854, "slab_gap_eV": 3.986, "highest_filled_state_shares": {"O": 0.93, "Si": 0.0, "Hf": 0.03, "Ta": 0.01, "La": 0.03}, "lowest_empty_state_shares": {"O": 0.36, "Si": 0.0, "Hf": 0.11, "Ta": 0.48, "La": 0.05}, "threshold_shift_V": -0.968, "largest_force_left_eV_per_angstrom": 0.081, "dopants": {"La": {"effective_coordination_number": 5.21, "oxygen_bond_angstrom": 2.42, "share_of_its_oxygens_on_Si": 0.17, "share_of_its_oxygens_on_Hf": 0.72}, "Ta": {"effective_coordination_number": 5.07, "oxygen_bond_angstrom": 1.94, "share_of_its_oxygens_on_Si": 0.19, "share_of_its_oxygens_on_Hf": 0.71}}, "Si_O_Si_bridges": 45, "oxygens_on_one_Si": 6, "O_O_bonds": 0}, "structure_from_the_learned_potentials": {"cell_angstrom": [10.5, 10.5, 30.0], "elements": "O O Si O O O O O O Si Si Si Si O O Si O Si O O O Si Si O O Si O O Si O O O O Si O Si Si O O Si O O O O O O O O Si O O O Si O O O O Si Si Si Si O Si Si O O O O O Si O O Hf O O Hf O Hf Hf O O O Hf Hf O O Hf O Hf O Hf O O O Hf O Hf O O O O O Hf O O O O O O O O O O O O O O O O Hf O O Hf Hf O O O Hf O O Hf Hf O O O Hf O O Hf Hf O Hf Hf Hf O Ta O O La O O O O O Ta La La O Ta O O La O O Ta O O O", "tags": "110010010100100011101110111010101001111001101001011001010110000100111010212121212121211122222212111112212222111211112111111211222211222212212122111111111111111111111111", "positions_angstrom": [[1.2, 2.298, 12.79], [4.184, 8.521, 10.115], [0.344, 5.976, 6.422], [9.718, 9.804, 5.611], [4.97, 2.488, 10.698], [4.152, 6.838, 8.109], [7.251, 0.693, 5.495], [9.007, 2.568, 12.979], [0.529, 8.757, 7.729], [6.689, 10.0, 11.602], [0.458, 9.596, 9.101], [3.5, 6.407, 6.682], [3.307, 5.62, 11.494], [6.832, 5.11, 6.972], [0.654, 3.058, 8.154], [5.507, 4.121, 6.84], [6.817, 10.28, 10.004], [9.648, 9.425, 11.73], [8.111, 5.851, 9.335], [6.113, 8.684, 8.115], [2.205, 2.234, 10.343], [5.235, 3.865, 9.896], [7.466, 5.556, 10.806], [4.323, 5.068, 6.225], [0.032, 8.42, 12.626], [1.401, 8.499, 13.554], [4.172, 6.205, 12.737], [5.189, 3.599, 8.348], [0.81, 2.097, 9.443], [5.562, 2.706, 5.968], [6.696, 4.192, 10.402], [8.28, 10.356, 7.698], [8.424, 4.946, 12.004], [6.818, 10.139, 8.381], [4.544, 0.043, 5.579], [2.488, 2.744, 11.889], [5.454, 2.254, 12.23], [6.404, 3.35, 13.012], [9.723, 9.234, 10.106], [5.759, 1.071, 6.132], [3.595, 9.379, 7.729], [2.369, 6.79, 10.907], [10.208, 0.379, 12.123], [9.48, 6.137, 7.352], [2.22, 1.107, 16.922], [8.721, 3.647, 7.702], [3.735, 7.748, 5.72], [1.736, 9.237, 10.011], [0.486, 8.895, 6.095], [10.181, 2.458, 10.57], [8.096, 9.405, 12.136], [1.92, 6.02, 6.9], [4.563, 8.34, 8.533], [6.558, 6.121, 16.951], [1.916, 9.595, 5.65], [4.217, 5.034, 10.306], [0.292, 7.362, 5.526], [2.746, 8.379, 10.898], [8.001, 3.871, 13.149], [8.717, 0.44, 6.227], [3.476, 9.358, 6.101], [0.119, 4.393, 5.943], [10.071, 3.192, 6.938], [10.226, 1.965, 12.124], [9.642, 1.796, 6.225], [0.574, 0.648, 8.725], [3.839, 2.231, 12.792], [1.316, 9.672, 14.728], [8.435, 4.372, 14.638], [8.234, 5.179, 7.839], [5.612, 9.001, 12.239], [5.866, 0.78, 7.728], [6.581, 5.863, 22.978], [1.178, 0.161, 18.92], [4.832, 6.976, 22.687], [6.551, 6.871, 19.094], [6.58, 4.49, 24.45], [4.756, 4.288, 20.451], [1.334, 3.199, 24.078], [8.243, 8.108, 18.597], [3.083, 4.49, 24.449], [6.641, 0.255, 20.696], [8.332, 8.449, 24.074], [8.09, 6.249, 15.657], [1.335, 9.704, 22.492], [10.225, 8.253, 20.259], [8.258, 4.154, 20.375], [6.483, 3.165, 20.098], [3.081, 5.863, 22.976], [3.081, 9.74, 24.45], [10.082, 0.616, 22.974], [10.082, 4.492, 24.451], [3.082, 2.049, 24.505], [6.582, 7.299, 24.503], [1.455, 9.346, 20.478], [1.333, 4.454, 22.495], [1.407, 4.41, 20.314], [4.6, 0.596, 15.724], [3.149, 3.054, 20.292], [6.965, 6.39, 13.993], [5.29, 8.33, 18.425], [8.33, 4.454, 22.496], [8.332, 3.199, 24.078], [8.707, 0.213, 18.851], [10.082, 2.051, 24.502], [3.081, 7.298, 24.501], [4.832, 1.728, 22.688], [10.082, 7.302, 24.502], [4.969, 5.45, 18.794], [1.225, 5.673, 18.708], [8.565, 8.118, 15.586], [8.33, 9.704, 22.49], [4.537, 0.294, 18.699], [6.581, 8.237, 20.617], [6.726, 3.347, 16.715], [1.096, 2.747, 18.835], [8.331, 6.978, 22.687], [3.058, 5.488, 20.898], [6.544, 5.596, 20.864], [4.928, 9.333, 16.483], [1.59, 7.106, 14.31], [3.101, 8.359, 20.293], [2.928, 1.527, 18.95], [6.582, 0.613, 22.978], [8.28, 5.588, 18.991], [10.01, 2.954, 20.797], [10.081, 9.742, 24.444], [1.333, 8.449, 24.074], [4.832, 9.701, 22.493], [1.333, 1.73, 22.688], [8.266, 9.432, 20.403], [9.997, 6.719, 18.881], [4.833, 4.452, 22.493], [6.583, 2.049, 24.504], [6.582, 9.74, 24.449], [4.832, 8.447, 24.077], [2.907, 8.893, 16.87], [8.332, 1.73, 22.687], [3.082, 0.613, 22.979], [8.735, 9.442, 17.016], [1.332, 6.979, 22.686], [4.821, 9.417, 20.216], [10.081, 5.864, 22.979], [4.833, 3.198, 24.076], [4.094, 4.728, 15.78], [10.127, 1.615, 19.44], [6.3, 0.908, 12.319], [2.457, 4.35, 12.012], [6.56, 1.515, 18.313], [8.816, 2.78, 18.611], [0.236, 8.448, 17.436], [10.054, 0.319, 20.921], [5.098, 8.154, 14.846], [6.566, 6.72, 11.41], [1.328, 9.912, 16.649], [1.8, 6.012, 16.226], [3.325, 2.37, 15.352], [4.338, 2.946, 17.897], [5.342, 4.494, 17.11], [10.126, 5.552, 20.75], [6.859, 10.082, 16.882], [9.826, 3.209, 16.273], [2.612, 8.862, 12.457], [1.337, 3.794, 15.757], [5.623, 7.344, 13.174], [3.012, 0.407, 20.794], [10.033, 0.45, 16.518], [9.783, 5.705, 16.725]]}, "structure_after_r2SCAN": {"cell_angstrom": [10.5, 10.5, 30.0], "elements": "O O Si O O O O O O Si Si Si Si O O Si O Si O O O Si Si O O Si O O Si O O O O Si O Si Si O O Si O O O O O O O O Si O O O Si O O O O Si Si Si Si O Si Si O O O O O Si O O Hf O O Hf O Hf Hf O O O Hf Hf O O Hf O Hf O Hf O O O Hf O Hf O O O O O Hf O O O O O O O O O O O O O O O O Hf O O Hf Hf O O O Hf O O Hf Hf O O O Hf O O Hf Hf O Hf Hf Hf O Ta O O La O O O O O Ta La La O Ta O O La O O Ta O O O", "tags": "110010010100100011101110111010101001111001101001011001010110000100111010212121212121211122222212111112212222111211112111111211222211222212212122111111111111111111111111", "positions_angstrom": [[1.177, 2.19, 12.759], [4.172, 8.495, 10.106], [0.344, 5.976, 6.422], [9.718, 9.804, 5.611], [5.045, 2.319, 10.594], [4.152, 6.838, 8.109], [7.251, 0.693, 5.495], [8.94, 2.355, 12.886], [0.529, 8.757, 7.729], [6.649, 9.91, 11.597], [0.458, 9.596, 9.101], [3.5, 6.407, 6.682], [3.164, 5.535, 11.399], [6.832, 5.11, 6.972], [0.654, 3.058, 8.154], [5.507, 4.121, 6.84], [6.8, 10.263, 10.008], [9.62, 9.33, 11.654], [8.15, 5.796, 9.34], [6.113, 8.684, 8.115], [2.201, 2.23, 10.296], [5.207, 3.76, 9.895], [7.49, 5.469, 10.784], [4.323, 5.068, 6.225], [-0.03, 8.216, 12.441], [1.302, 8.264, 13.412], [4.072, 6.111, 12.598], [5.189, 3.599, 8.348], [0.804, 2.087, 9.424], [5.562, 2.706, 5.968], [6.649, 4.163, 10.376], [8.28, 10.356, 7.698], [8.451, 4.791, 11.936], [6.818, 10.139, 8.381], [4.544, 0.043, 5.579], [2.409, 2.741, 11.84], [5.413, 2.144, 12.156], [6.382, 3.231, 12.899], [9.682, 9.202, 10.027], [5.759, 1.071, 6.132], [3.595, 9.379, 7.729], [2.314, 6.724, 10.724], [10.292, 0.237, 12.06], [9.48, 6.137, 7.352], [2.031, 0.745, 16.725], [8.721, 3.647, 7.702], [3.735, 7.748, 5.72], [1.728, 9.24, 10.011], [0.486, 8.895, 6.095], [10.166, 2.389, 10.552], [8.09, 9.395, 12.117], [1.92, 6.02, 6.9], [4.563, 8.34, 8.533], [6.363, 5.738, 16.712], [1.916, 9.595, 5.65], [4.088, 4.827, 10.296], [0.292, 7.362, 5.526], [2.718, 8.306, 10.837], [7.972, 3.695, 13.036], [8.717, 0.44, 6.227], [3.476, 9.358, 6.101], [0.119, 4.393, 5.943], [10.071, 3.192, 6.938], [10.216, 1.821, 12.074], [9.642, 1.796, 6.225], [0.574, 0.648, 8.725], [3.793, 2.254, 12.667], [1.138, 9.444, 14.549], [8.408, 4.137, 14.529], [8.234, 5.179, 7.839], [5.618, 8.854, 12.21], [5.866, 0.78, 7.728], [6.35, 5.351, 22.686], [0.97, -0.272, 18.659], [4.601, 6.465, 22.395], [6.33, 6.425, 18.835], [6.348, 3.978, 24.158], [4.539, 3.829, 20.146], [1.102, 2.688, 23.786], [8.029, 7.662, 18.302], [2.852, 3.979, 24.157], [6.4, -0.224, 20.416], [8.101, 7.938, 23.782], [7.936, 5.944, 15.489], [1.103, 9.193, 22.2], [9.992, 7.791, 19.995], [8.028, 3.676, 20.096], [6.254, 2.691, 19.827], [2.85, 5.351, 22.684], [2.85, 9.228, 24.158], [9.851, 0.105, 22.682], [9.851, 3.981, 24.159], [2.851, 1.538, 24.213], [6.351, 6.788, 24.211], [1.224, 8.867, 20.189], [1.102, 3.942, 22.202], [1.201, 3.952, 20.036], [4.453, 0.309, 15.578], [2.922, 2.594, 20.045], [6.774, 5.985, 13.857], [5.073, 7.898, 18.182], [8.099, 3.943, 22.204], [8.101, 2.687, 23.786], [8.472, -0.21, 18.607], [9.851, 1.539, 24.21], [2.85, 6.787, 24.209], [4.601, 1.216, 22.396], [9.851, 6.79, 24.21], [4.758, 5.034, 18.517], [1.03, 5.248, 18.468], [8.426, 7.798, 15.285], [8.099, 9.192, 22.198], [4.32, -0.158, 18.401], [6.368, 7.76, 20.364], [6.541, 2.954, 16.407], [0.864, 2.316, 18.585], [8.1, 6.467, 22.395], [2.842, 5.022, 20.604], [6.308, 5.112, 20.582], [4.72, 9.032, 16.336], [1.478, 6.857, 14.135], [2.874, 7.9, 19.99], [2.728, 1.093, 18.709], [6.35, 0.102, 22.686], [8.042, 5.128, 18.728], [9.751, 2.438, 20.561], [9.85, 9.231, 24.152], [1.102, 7.938, 23.782], [4.6, 9.189, 22.201], [1.102, 1.219, 22.395], [8.026, 8.966, 20.122], [9.765, 6.248, 18.63], [4.602, 3.94, 22.2], [6.352, 1.538, 24.212], [6.351, 9.229, 24.157], [4.601, 7.935, 23.785], [2.693, 8.503, 16.628], [8.1, 1.218, 22.395], [2.85, 0.102, 22.686], [8.55, 9.058, 16.773], [1.1, 6.468, 22.394], [4.594, 8.963, 19.946], [9.85, 5.353, 22.686], [4.602, 2.686, 23.784], [3.91, 4.357, 15.518], [9.898, 1.152, 19.185], [6.168, 0.765, 12.356], [2.242, 4.336, 11.966], [6.338, 1.123, 17.994], [8.597, 2.361, 18.354], [0.044, 8.077, 17.211], [9.848, -0.174, 20.636], [5.023, 7.882, 14.731], [6.613, 6.663, 11.35], [1.128, 9.552, 16.475], [1.666, 5.718, 16.052], [3.096, 2.023, 15.157], [4.162, 2.569, 17.674], [5.17, 4.106, 16.827], [9.887, 5.046, 20.462], [6.674, 9.667, 16.674], [9.681, 2.859, 16.135], [2.568, 8.686, 12.413], [1.179, 3.49, 15.622], [5.576, 7.143, 13.062], [2.801, -0.071, 20.51], [9.831, 0.117, 16.352], [9.62, 5.418, 16.578]]}, "run_times": ["melt and quench of 2 cells with the learned potential PET-MAD, 64 runs (168 atoms): 2,310 to 6,753 s each on 4 vCPUs (AMD EPYC, Intel Xeon).", "r²SCAN relaxation, 128 runs (168 atoms): 128 to 709 s each on 16 vCPUs (AMD EPYC, Intel Xeon).", "HSE06 single point, 4 runs (168 atoms): 451 to 754 s each on 16 vCPUs (AMD EPYC)."]}